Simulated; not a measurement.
{"formula": "Gd2ReO5", "space_group": "P4/n", "property": "band gap and magnetic moments under pressure", "method": {"name": "r²SCAN, from cells of slightly less and more volume with the shape and atoms relaxed, at 0 K", "program": "dft", "known_error": "In our tests of r²SCAN on nine mostly stiff crystals without moments, the gap's dE/d ln V was on average 1.0 eV from the measured one and its dE/dP 7 meV per GPa, though a soft crystal's error per GPa can be many times that, and those tests say nothing of a magnet's slopes."}, "notes": ["The slopes leave out spin–orbit coupling, which can change them.", "The remaining notes are on the crystal's structure and ground state.", "The gap in r²SCAN is typically 20 to 30% too narrow, by our tests.", "With spin–orbit coupling a gap in r²SCAN is usually too narrow, so it needn't be nearer the real one than the gap without.", "r²SCAN can choose the wrong magnetic order, or give one to a crystal that really has none."], "caution": "Some of these results are doubtful; see the notes after them.", "structure": {"origin_choice": 2, "cell": {"a": 8.577, "c": 5.712}, "sites": [["Gd", "8g", 0.0998, 0.6085, 0.2495], ["Re", "2c", 0.25, 0.25, 0.1511], ["Re", "2c", 0.25, 0.25, 0.5413], ["O", "2a", 0.25, 0.75, 0], ["O", "2b", 0.25, 0.75, 0.5], ["O", "8g", 0.0497, 0.1592, 0.6027], ["O", "8g", 0.0497, 0.3428, 0.0984]], "relaxed_in": "r²SCAN", "starting_structure": "a measured one from the Crystallography Open Database"}, "values": {"gap_slope_with_pressure_meV_per_GPa": -2.2, "gap_slope_with_log_volume_eV": 0.31, "least_direct_gap_slope_with_log_volume_eV": 0.31, "log_moment_slope_with_log_volume": 0.02, "hydrostatic_bulk_modulus_GPa": 142}, "ground_state": {"method": "r²SCAN", "program": "dft", "energy_above_hull_meV_per_atom": 0, "band_gap_eV": 1.16, "band_gap_with_spin_orbit_eV": 1.03, "magnetic_order": "antiferromagnetic"}, "notes_on_the_results": {"notes": ["With 2% less and more volume (steps of 0.02 in ln V), and the shape and atoms relaxed, in the same magnetic order, the pressure changes by +2.97 and −2.71 GPa, which is a bulk modulus of 142 GPa. Each 1% of volume changes a by 0.25% and c by 0.49%.", "The r²SCAN gap changes by −5 meV when squeezed and by +7 meV when stretched, so dE/d ln V is 0.31 eV and dE/dP is −2.2 meV per GPa.", "The gap stays direct, so the least direct gap has nearly the same slope.", "The integral of the spin density's size, which is 1.76 μB per atom, changes by −0.03% when squeezed and by +0.03% when stretched, so d ln m/d ln V is 0.02.", "A slope of under 1 eV in the volume is within the method's error, so even its sign is unsure.", "The remaining notes are on the crystal's structure and ground state.", "The ground state's band edges weren't searched for again with spin–orbit coupling, so its gap with that may be too wide."]}, "run_times": {"this_property": ["r²SCAN relaxation in a fixed cell, 7 runs (32 atoms, 90 k-points, spin-polarised): from 1.8 min (3 steps) to 4.4 min (6 steps) on 16 vCPUs (AMD EPYC), summing to 24 min.", "r²SCAN single point with band energies, 3 runs (32 atoms, 90 k-points, bands at 34 k-points, spin-polarised): 71 to 80 s each on 16 vCPUs (AMD EPYC), summing to 3.7 min.", "Together these used 7.3 vCPU-hours."]}}